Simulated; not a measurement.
{"formula": "CoSi", "space_group": "P2_13", "property": "relaxed structure and ground state", "method": {"name": "optB86b-vdW", "program": "VASP 6.6.1", "in_general": "The crystal is relaxed with density functional theory in VASP, a plane-wave PAW code, using optB86b-vdW, a nonlocal van der Waals functional, with spin. DFT starts from a learned potential's guess (PET-MAD or PET-OMat) where that lies near the starting structure, and from the starting structure too where the guess goes far. A few collinear magnetic orders are tried wherever a moment survives, and the relaxation keeps the starting symmetry unless such an order lowers it. All this is at 0 K, for perfectly ordered crystals, without zero-point energy, spin–orbit coupling or a Hubbard U. VASP gives the energies, forces and stresses, and our own optimiser moves the atoms and the cell, with the stress corrected for the finite cutoff."}, "values": {"volume_Å3_per_atom": 10.77, "density_g_per_cm3": 6.71, "formation_energy_eV_per_atom": -0.597, "band_gap_eV": 0.0, "magnetic_order": "none"}, "structure": {"cell": {"a": 4.416}, "sites": [["Co", "4a", 0.1048, 0.1048, 0.1048], ["Si", "4a", 0.407, 0.407, 0.407]], "relaxed_in": "optB86b-vdW", "starting_structure": "a measured one from the Crystallography Open Database", "before_relaxation": {"space_group": "P2_13", "cell": {"a": 4.438}, "sites": [["Co", "4a", 0.11, 0.11, 0.11], ["Si", "4a", 0.407, 0.407, 0.407]]}}, "measured": ["Measured at an unlisted temperature: a = 4.438 Å (Boren, Arkiv foer Kemi, Mineralogi och Geologi, A 11, 1, 1933; COD 1010036). Cells that old were often given in kX units, and so may be 0.2% too short. The relaxed volume is 1.5% smaller. In the measured cell, the relaxed fractional coordinates put every atom within 0.04 Å of its measured place."], "notes_on_the_results": {"notes": ["Relaxed CoSi: space group P2_13, 8 atoms in the primitive cell, 10.77 Å³ per atom, 6.71 g/cm³", "Neighbours: Co has 7 Si (1 at 2.31, 3 at 2.33 and 3 at 2.42 Å) and 6 Co at 2.72 Å. Si has 7 Co (1 at 2.31, 3 at 2.33 and 3 at 2.42 Å) and 6 Si at 2.73 Å.", "Formation energy: −0.597 eV per atom, from ferromagnetic hcp Co (space group P6_3/mmc) and Si (space group Fd-3m).", "Magnetism: no moments. No lower state came from starting with parallel or opposed spins.", "Band gap (optB86b-vdW): none, as the valence and conduction bands overlap, by at least 0.22 eV. The density of states at the Fermi level, averaged over about 0.1 eV, is 0.17 per eV per atom."]}, "run_times": {"this_calculation": ["The learned potential PET-OMat, first guess at the structure, which DFT may not use (8 atoms): 12 s on 4 vCPUs (AMD EPYC).", "VASP, optB86b-vdW single point, 7 runs (8 atoms): from 16 s (250 k-points, light settings) to 79 s (250 k-points, spin-polarised, light settings) on 16 vCPUs, summing to 4.7 min.", "VASP, optB86b-vdW single point, 4 runs (16 atoms, spin-polarised, light settings): from 2.8 min (216 k-points) to 7.8 min (5×5×5 k-mesh) on 32 vCPUs (AMD EPYC), summing to 18 min.", "The learned potential PET-OMat, finite-difference Hessian to precondition DFT's relaxation (8 atoms): 10 s on 4 vCPUs (AMD EPYC).", "VASP, optB86b-vdW relaxation (8 atoms, 250 k-points, 3 steps): 75 s on 16 vCPUs (Intel Xeon).", "VASP, optB86b-vdW single point with band energies (8 atoms, 500 k-points, bands at 351 k-points): 2.3 min on 16 vCPUs (AMD EPYC).", "Together these used 12 vCPU-hours."]}}